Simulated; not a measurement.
{"formula": "MnFe6Al3", "space_group": "P2_1/m", "property": "electric field gradients and quadrupole couplings", "method": {"name": "r²SCAN", "program": "dft", "known_error": "In our tests on 74 crystals, none a known magnet or with a U, 83 quadrupole couplings lay typically 10% from the measured ones, but small ones can be far off, and in four salts with nearly degenerate d orbitals Fe's Mössbauer splittings were mostly 1.6 to 3 times too large."}, "notes": ["The gradients are for atoms at rest. Vzz is the tensor's principal value of largest size. A coupling is the size of eQVzz/h, for the isotope's tabulated quadrupole moment Q (Stone, IAEA, INDC(NDS)-0833, 2021). A site's number counts its element's sites in the structure's order.", "The gradients are those of the magnetic state, whose order, uneven filling of the orbitals or slight distortion can give a site a gradient or an asymmetry that the structure's symmetry forbids. Where it makes a site's atoms differ, the largest is given. An NQR line leaves out the hyperfine field of that order, which would split it.", "The remaining notes are on the crystal's structure and ground state.", "r²SCAN puts the magnetic metals Cr, Fe and Co too low in energy beside many of their compounds, so one that has been made can seem unstable, most of all where that element is among its competing phases.", "r²SCAN can give a metal moments that are too large, or that the real one lacks, and can choose the wrong order."], "caution": "Some of these results are doubtful; see the notes after them.", "structure": {"cell": {"a": 6.276, "b": 4.028, "c": 10.891, "beta": 114.41}, "sites": [["Mn", "2e", -0.0262, 0.25, 0.4152], ["Fe", "2e", 0.0843, 0.25, 0.739], ["Fe", "2e", 0.2971, 0.25, 0.3277], ["Fe", "2e", 0.5016, 0.25, 0.9395], ["Fe", "2e", 0.6979, 0.25, 0.5408], ["Fe", "2e", 0.7659, 0.25, 0.8197], ["Fe", "2e", 0.9, 0.25, 0.136], ["Al", "2e", 0.1709, 0.25, 0.0144], ["Al", "2e", 0.3659, 0.25, 0.6135], ["Al", "2e", 0.5789, 0.25, 0.2119]], "relaxed_in": "r²SCAN", "starting_structure": "a calculated one from the Alexandria database"}, "values": {"sites": {"Mn": {"Vzz_1e21_V_per_m2": 2.29, "asymmetry": 0.5, "isotope": "55Mn", "quadrupole_coupling_size_MHz": 18.3, "highest_NQR_line_MHz": 5.25}, "Fe1": {"Vzz_1e21_V_per_m2": 3.04, "asymmetry": 0.76}, "Fe2": {"Vzz_1e21_V_per_m2": 2.6, "asymmetry": 0.78}, "Fe3": {"Vzz_1e21_V_per_m2": -1.26, "asymmetry": 0.58}, "Fe4": {"Vzz_1e21_V_per_m2": 1.26, "asymmetry": 0.02}, "Fe5": {"Vzz_1e21_V_per_m2": 2.63, "asymmetry": 0.88}, "Fe6": {"Vzz_1e21_V_per_m2": 3.14, "asymmetry": 0.26}, "Al1": {"Vzz_1e21_V_per_m2": 0.48, "asymmetry": 0.25, "Vzz_axis": "along its bonds to Al and Fe", "isotope": "27Al", "quadrupole_coupling_size_MHz": 1.7, "highest_NQR_line_MHz": 0.504}, "Al2": {"Vzz_1e21_V_per_m2": -1.25, "asymmetry": 0.43, "Vzz_axis": "at 32° to its shortest bond (to Mn)", "isotope": "27Al", "quadrupole_coupling_size_MHz": 4.43, "highest_NQR_line_MHz": 1.29}, "Al3": {"Vzz_1e21_V_per_m2": -0.81, "asymmetry": 0.21, "Vzz_axis": "along a", "isotope": "27Al", "quadrupole_coupling_size_MHz": 2.86, "highest_NQR_line_MHz": 0.849}}}, "ground_state": {"method": "r²SCAN", "program": "dft", "energy_above_hull_meV_per_atom": 69, "magnetic_order": "ferromagnetic"}, "notes_on_the_results": {"notes": ["By Löwdin's projections, Al1's p orbital along the axis of Vzz holds 0.86 electrons, and the two across it 0.93 each on average; Al2's p orbital along the axis of Vzz holds 1.00 electrons, and the two across it 0.88 each on average; Al3's p orbital along the axis of Vzz holds 0.94 electrons, and the two across it 0.86 each on average. These counts move charge from anions to cations, so they compare only between sites with like neighbours, and to about 0.03 electron. In our tests an imbalance of under 0.2 electron followed the gradient poorly.", "At Mn, Fe1, Fe2, Fe3, Fe4, Fe5 and Fe6, a coarser mesh of k-points may change the gradient by up to a quarter, or by 0.04 × 10²¹ V/m² where it is small.", "Where the asymmetry is near 1, Vzz's sign and axis say little.", "The remaining notes are on the crystal's structure and ground state.", "The crystal's relaxation moved far from the starting structure."]}, "run_times": {"this_property": ["r²SCAN single point with electric field gradients, 2 runs (20 atoms, spin-polarised): 98 s (336 k-points) and 2.7 min (770 k-points) on 16 vCPUs (AMD EPYC).", "r²SCAN single point (20 atoms, 336 k-points, spin-polarised): 99 s on 16 vCPUs (AMD EPYC).", "Together these used 96 vCPU-minutes."]}}